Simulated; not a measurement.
{"material": "Pt(111) on Li₂SiO₃(100) (lithium metasilicate structure)", "family": "metal films on oxides and halides", "design": {"metal": "Pt(111)", "substrate": "Li2SiO3(100)"}, "interface": "Pt(111) on Li₂SiO₃(100) (lithium metasilicate structure)", "metal_structure": "fcc", "model": "A clean film on a clean face, at 0 K. It is strained to a common cell with at least six of its atoms to a layer, and never to a smaller one or a multiple of that, even where the two lattices match, so it usually meets the face at many different sites. The work of adhesion is the work to part them, or twice the metal's surface energy if that is less. The contact angle follows from it by the Young–Dupré equation.", "method": "r²SCAN+rVV10 with PAW at 450 eV, in the DFT code. The learned potential PET-MAD searched for the face's reconstruction and the film's placing, and DFT relaxed the lowest that it found, with the ceramic's lower half held and the film's outer layers rigid. There is no dipole correction. Each material's crystal and surface energy, and an insulator's band edges, were calculated once beforehand, and aren't among this design's timed runs.", "check_against_measurements": {"summary": "The work of adhesion was compared with published wetting, mostly read at second hand (Harding 1970, Ogino 1973, Li 1992, Gladkikh 2015, and others). Nearly all is of liquid drops, whose works were divided by 0.78, the median ratio of the liquids' measured tensions to the calculated surface energies. On 46 pairs, changes were 0.73 J/m² off, against 0.84 for predicting none, but changes of substrate alone were no better than predicting none, and Fe, Co and Ni on silica came out about 1 J/m² too low. So the least change is supported only for a change of metal. A single contact angle, fitted to all pairs, does better, at 0.60. Pairs that reacted in the laboratory were left out, though some are allowed here, such as Ti on MgO. The angle was not scored, and the height and the barrier are unchecked. Three pairs that were found later, on Y₂O₃ and BaTiO₃, were missed by 0.4 to 0.6 J/m², and leave those figures nearly as they are. Only 16 of the listed crystals were compared, so the rest are unchecked, as are films of Sb, Bi and compounds.", "properties": {"work of adhesion": {"bar": "missed, with an error in a change of 0.73 J/m² where at most 0.45 was allowed, and 73% of signs right where 80% were needed", "least_change_taken_as_resolved": "0.8 J/m²"}}, "failed": {"a work of adhesion's change between two substrates": "an error in a change of 0.68 J/m², against a bar of 0.45 and 0.60 for predicting no change"}}, "work_of_adhesion_J_per_m2": 0.59, "work_to_part_J_per_m2": 0.59, "work_to_part_before_sides_relax_J_per_m2": 0.68, "work_to_part_by_PET_MAD_J_per_m2": 0.35, "contact_angle_degrees": 136, "metal_surface_energy_J_per_m2": 2.1, "ceramic_surface_energy_mean_of_both_faces_J_per_m2": 0.81, "first_layer_above_highest_ceramic_atom_angstrom": 2.47, "first_layer_to_nearest_ceramic_atom": {"Pt–Li": {"least_angstrom": 2.65, "mean_angstrom": 2.93}, "Pt–O": {"least_angstrom": 2.52, "mean_angstrom": 3.08}, "Pt–Si": {"least_angstrom": 3.88, "mean_angstrom": 4.28}}, "in_the_top_angstrom_of_a_cell_of_the_bare_face": "2 Li and 2 O", "area_angstrom2": 99.3, "film_principal_strains": [0.0359, -0.0421], "angle_as_laid_between_film_shortest_in_plane_bond_and_face_shortest_repeat_degrees": 7.3, "k_mesh": [4, 2, 1], "electron_barrier_with_HSE06_edges_eV": 4.5, "ceramic_HSE06_gap_on_its_mesh_eV": 7.23, "barrier_range_over_the_middle_atoms_eV": 0.3, "barrier_definition": "The bulk's HSE06 conduction edge, lined up on the electrostatic potential at the slab's middle atoms, less the slab's r²SCAN+rVV10 Fermi level. The range is the span of those atoms' line-ups. That span is between single sites of a thin, relaxed slab, and isn't the mean's error. In 173 test designs the innermost atoms alone moved the mean by at most about 0.25 eV.", "bulk_HSE06_and_r2SCAN_edges_seconds_on_16_CPUs": 12, "crystals": ["Li₂SiO₃ is indexed in Cmc21, with a = 9.319 Å, b = 5.339 Å, c = 4.650 Å, as DFT relaxed it. It started from the Crystallography Open Database's entry 1572506, which PET-MAD relaxed first."], "structure_relaxed_by_PET_MAD": {"cell_angstrom": [[-5.339, 4.65, 0.0], [-10.679, -9.301, 0.0], [0.0, 0.0, 28.191]], "elements": ["Li", "Li", "Li", "Li", "Li", "Li", "Li", "Li", "O", "O", "O", "O", "O", "O", "O", "O", "Si", "Si", "Si", "Si", "Si", "Si", "Si", "Si", "O", "O", "O", "O", "O", "O", "O", "O", "O", "O", "O", "O", "O", "O", "O", "O", "Li", "Li", "Li", "Li", "Li", "Li", "Li", "Li", "Li", "Li", "Li", "Li", "Li", "Li", "Li", "Li", "O", "O", "O", "O", "O", "O", "O", "O", "Si", "Si", "Si", "Si", "Si", "Si", "Si", "Si", "O", "O", "O", "O", "O", "O", "O", "O", "O", "O", "O", "O", "O", "O", "O", "O", "Li", "Li", "Li", "Li", "Li", "Li", "Li", "Li", "Pt", "Pt", "Pt", "Pt", "Pt", "Pt", "Pt", "Pt", "Pt", "Pt", "Pt", "Pt", "Pt", "Pt", "Pt", "Pt", "Pt", "Pt", "Pt", "Pt", "Pt", "Pt", "Pt", "Pt", "Pt", "Pt", "Pt", "Pt", "Pt", "Pt", "Pt", "Pt", "Pt", "Pt", "Pt", "Pt", "Pt", "Pt", "Pt", "Pt", "Pt", "Pt", "Pt", "Pt", "Pt", "Pt", "Pt", "Pt", "Pt", "Pt", "Pt", "Pt", "Pt", "Pt", "Pt", "Pt", "Pt", "Pt", "Pt", "Pt"], "positions_angstrom": [[-9.878, -2.345, 5.5], [-9.878, -6.996, 5.5], [-4.538, 2.305, 5.5], [-4.538, -2.345, 5.5], [-6.14, -4.67, 5.5], [-11.48, -4.67, 5.5], [-0.801, -0.02, 5.5], [-6.14, -0.02, 5.5], [-9.691, -4.212, 5.651], [-15.03, -4.212, 5.651], [-4.352, 0.438, 5.651], [-9.691, 0.438, 5.651], [-6.327, -1.887, 5.651], [-11.666, -1.887, 5.651], [-11.666, -6.538, 5.651], [-6.327, 2.763, 5.651], [-7.082, -2.292, 6.988], [-12.422, -2.292, 6.988], [-12.422, -6.943, 6.988], [-7.082, 2.358, 6.988], [-8.936, -4.618, 6.988], [-14.276, -4.618, 6.988], [-3.597, 0.033, 6.988], [-8.936, 0.033, 6.988], [-7.385, -3.95, 6.983], [-12.724, -3.95, 6.983], [-2.046, 0.701, 6.983], [-7.385, 0.701, 6.983], [-8.633, -1.624, 6.983], [-8.633, -6.275, 6.983], [-13.973, -6.275, 6.983], [-3.294, -1.624, 6.983], [-6.351, -1.914, 8.359], [-11.69, -1.914, 8.359], [-11.69, -6.565, 8.359], [-6.351, 2.736, 8.359], [-9.667, -4.24, 8.359], [-15.007, -4.24, 8.359], [-4.328, 0.411, 8.359], [-9.667, 0.411, 8.359], [-6.178, -4.645, 8.622], [-11.517, -4.645, 8.622], [-0.838, 0.006, 8.622], [-6.178, 0.006, 8.622], [-9.841, -2.32, 8.622], [-9.841, -6.97, 8.622], [-4.501, 2.331, 8.622], [-4.501, -2.32, 8.622], [-7.176, -2.319, 10.053], [-12.505, -2.303, 10.039], [-12.522, -6.976, 10.049], [-7.192, 2.337, 10.057], [-8.835, -4.631, 10.039], [-14.179, -4.632, 10.059], [-3.518, -0.003, 10.052], [-8.851, 0.0, 10.054], [-6.976, -4.245, 10.308], [-12.313, -4.221, 10.298], [-1.658, 0.398, 10.288], [-7.001, 0.413, 10.372], [-9.046, -1.932, 10.302], [-9.026, -6.563, 10.294], [-3.684, 2.757, 10.403], [-3.719, -1.921, 10.294], [-9.751, -2.286, 11.69], [-9.758, -6.953, 11.656], [-4.454, 2.361, 11.746], [-4.42, -2.296, 11.679], [-6.267, -4.622, 11.689], [-11.602, -4.628, 11.666], [-0.937, 0.053, 11.67], [-6.254, 0.026, 11.731], [-10.063, -3.942, 11.734], [-10.056, -8.606, 11.658], [-4.712, 0.705, 11.709], [-4.72, -3.949, 11.711], [-5.967, -1.625, 11.721], [-11.305, -1.628, 11.704], [-11.301, -6.278, 11.65], [-5.992, 3.043, 11.722], [-8.958, -1.834, 12.991], [-9.002, -6.562, 12.999], [-3.751, 2.747, 13.14], [-3.619, -1.873, 12.984], [-7.061, -4.224, 13.007], [-12.415, -4.289, 12.993], [-1.696, 0.54, 12.979], [-6.962, 0.453, 13.102], [-8.852, -4.695, 13.234], [-14.232, -4.602, 13.254], [-3.466, 0.017, 13.216], [-8.807, 0.03, 13.271], [-7.204, -2.358, 13.28], [-12.528, -2.366, 13.183], [-12.543, -6.867, 13.226], [-7.185, 2.341, 13.278], [-8.79, 1.478, 15.782], [-11.612, 5.214, 15.659], [-9.15, 4.204, 15.802], [-10.916, -0.352, 15.764], [-13.777, 3.316, 15.771], [-11.271, 2.413, 15.777], [-13.043, -2.186, 15.814], [-15.895, 1.517, 15.758], [-13.406, 0.57, 15.803], [-15.182, -4.047, 15.774], [-17.996, -0.251, 15.728], [-15.547, -1.301, 15.763], [-17.321, -5.948, 15.769], [-20.129, -2.117, 15.6], [-17.691, -3.218, 15.77], [-9.874, 2.355, 18.144], [-7.378, 1.424, 18.097], [-10.257, 5.149, 18.064], [-12.008, 0.493, 18.142], [-9.526, -0.438, 18.114], [-12.376, 3.289, 18.112], [-14.164, -1.377, 18.148], [-11.663, -2.305, 18.132], [-14.507, 1.411, 18.126], [-16.302, -3.238, 18.135], [-13.795, -4.178, 18.119], [-16.648, -0.456, 18.102], [-18.422, -5.092, 18.138], [-15.906, -6.038, 18.072], [-18.79, -2.312, 18.062], [-10.958, 3.255, 20.424], [-8.466, 2.325, 20.424], [-5.975, 1.395, 20.424], [-13.094, 1.395, 20.424], [-10.602, 0.465, 20.424], [-8.11, -0.465, 20.424], [-15.23, -0.465, 20.424], [-12.738, -1.395, 20.424], [-10.246, -2.325, 20.424], [-17.365, -2.325, 20.424], [-14.874, -3.255, 20.424], [-12.382, -4.185, 20.424], [-19.501, -4.185, 20.424], [-17.009, -5.116, 20.424], [-14.518, -6.046, 20.424], [-9.06, 0.775, 22.691], [-11.907, 4.495, 22.691], [-9.416, 3.565, 22.691], [-11.195, -1.085, 22.691], [-14.043, 2.635, 22.691], [-11.551, 1.705, 22.691], [-13.331, -2.945, 22.691], [-16.179, 0.775, 22.691], [-13.687, -0.155, 22.691], [-15.467, -4.806, 22.691], [-18.314, -1.085, 22.691], [-15.823, -2.015, 22.691], [-17.603, -6.666, 22.691], [-20.45, -2.945, 22.691], [-17.959, -3.875, 22.691]]}, "structure_relaxed_by_DFT": {"cell_angstrom": [[-5.339, 4.65, 0.0], [-10.679, -9.301, 0.0], [0.0, 0.0, 28.191]], "elements": ["Li", "Li", "Li", "Li", "Li", "Li", "Li", "Li", "O", "O", "O", "O", "O", "O", "O", "O", "Si", "Si", "Si", "Si", "Si", "Si", "Si", "Si", "O", "O", "O", "O", "O", "O", "O", "O", "O", "O", "O", "O", "O", "O", "O", "O", "Li", "Li", "Li", "Li", "Li", "Li", "Li", "Li", "Li", "Li", "Li", "Li", "Li", "Li", "Li", "Li", "O", "O", "O", "O", "O", "O", "O", "O", "Si", "Si", "Si", "Si", "Si", "Si", "Si", "Si", "O", "O", "O", "O", "O", "O", "O", "O", "O", "O", "O", "O", "O", "O", "O", "O", "Li", "Li", "Li", "Li", "Li", "Li", "Li", "Li", "Pt", "Pt", "Pt", "Pt", "Pt", "Pt", "Pt", "Pt", "Pt", "Pt", "Pt", "Pt", "Pt", "Pt", "Pt", "Pt", "Pt", "Pt", "Pt", "Pt", "Pt", "Pt", "Pt", "Pt", "Pt", "Pt", "Pt", "Pt", "Pt", "Pt", "Pt", "Pt", "Pt", "Pt", "Pt", "Pt", "Pt", "Pt", "Pt", "Pt", "Pt", "Pt", "Pt", "Pt", "Pt", "Pt", "Pt", "Pt", "Pt", "Pt", "Pt", "Pt", "Pt", "Pt", "Pt", "Pt", "Pt", "Pt", "Pt", "Pt"], "positions_angstrom": [[-9.878, -2.345, 5.5], [-9.878, -6.996, 5.5], [-4.538, 2.305, 5.5], [-4.538, -2.345, 5.5], [-6.14, -4.67, 5.5], [-11.48, -4.67, 5.5], [-0.801, -0.02, 5.5], [-6.14, -0.02, 5.5], [-9.691, -4.212, 5.651], [-15.03, -4.212, 5.651], [-4.352, 0.438, 5.651], [-9.691, 0.438, 5.651], [-6.327, -1.887, 5.651], [-11.666, -1.887, 5.651], [-11.666, -6.538, 5.651], [-6.327, 2.763, 5.651], [-7.082, -2.292, 6.988], [-12.422, -2.292, 6.988], [-12.422, -6.943, 6.988], [-7.082, 2.358, 6.988], [-8.936, -4.618, 6.988], [-14.276, -4.618, 6.988], [-3.597, 0.033, 6.988], [-8.936, 0.033, 6.988], [-7.385, -3.95, 6.983], [-12.724, -3.95, 6.983], [-2.046, 0.701, 6.983], [-7.385, 0.701, 6.983], [-8.633, -1.624, 6.983], [-8.633, -6.275, 6.983], [-13.973, -6.275, 6.983], [-3.294, -1.624, 6.983], [-6.351, -1.914, 8.359], [-11.69, -1.914, 8.359], [-11.69, -6.565, 8.359], [-6.351, 2.736, 8.359], [-9.667, -4.24, 8.359], [-15.007, -4.24, 8.359], [-4.328, 0.411, 8.359], [-9.667, 0.411, 8.359], [-6.178, -4.645, 8.622], [-11.517, -4.645, 8.622], [-0.838, 0.006, 8.622], [-6.178, 0.006, 8.622], [-9.841, -2.32, 8.622], [-9.841, -6.97, 8.622], [-4.501, 2.331, 8.622], [-4.501, -2.32, 8.622], [-7.174, -2.319, 10.045], [-12.505, -2.306, 10.032], [-12.524, -6.979, 10.04], [-7.19, 2.341, 10.051], [-8.832, -4.635, 10.033], [-14.181, -4.632, 10.047], [-3.517, 0.001, 10.042], [-8.851, -0.0, 10.047], [-6.966, -4.248, 10.308], [-12.309, -4.223, 10.305], [-1.656, 0.392, 10.296], [-6.997, 0.41, 10.378], [-9.044, -1.937, 10.308], [-9.027, -6.566, 10.298], [-3.694, 2.753, 10.394], [-3.724, -1.922, 10.301], [-9.749, -2.29, 11.698], [-9.759, -6.956, 11.661], [-4.454, 2.363, 11.744], [-4.419, -2.297, 11.689], [-6.266, -4.627, 11.692], [-11.6, -4.63, 11.674], [-0.939, 0.053, 11.682], [-6.252, 0.024, 11.74], [-10.063, -3.944, 11.75], [-10.06, -8.608, 11.671], [-4.715, 0.707, 11.729], [-4.721, -3.95, 11.728], [-5.965, -1.626, 11.742], [-11.3, -1.631, 11.718], [-11.3, -6.279, 11.666], [-5.993, 3.042, 11.742], [-8.948, -1.831, 12.993], [-8.991, -6.562, 12.996], [-3.733, 2.763, 13.122], [-3.605, -1.868, 12.985], [-7.074, -4.224, 12.999], [-12.422, -4.282, 12.997], [-1.707, 0.55, 12.983], [-6.975, 0.456, 13.102], [-8.862, -4.704, 13.224], [-14.234, -4.612, 13.229], [-3.464, 0.024, 13.209], [-8.82, 0.031, 13.248], [-7.193, -2.366, 13.254], [-12.522, -2.365, 13.178], [-12.539, -6.864, 13.218], [-7.183, 2.329, 13.262], [-8.8, 1.454, 15.757], [-11.621, 5.198, 15.637], [-9.165, 4.174, 15.79], [-10.922, -0.383, 15.729], [-13.789, 3.291, 15.745], [-11.285, 2.381, 15.764], [-13.048, -2.226, 15.788], [-15.899, 1.481, 15.734], [-13.414, 0.536, 15.784], [-15.183, -4.09, 15.756], [-17.994, -0.29, 15.695], [-15.56, -1.351, 15.735], [-17.326, -5.991, 15.763], [-20.124, -2.149, 15.604], [-17.7, -3.276, 15.754], [-9.882, 2.35, 18.102], [-7.382, 1.414, 18.052], [-10.248, 5.162, 18.031], [-12.01, 0.494, 18.095], [-9.524, -0.442, 18.069], [-12.375, 3.292, 18.069], [-14.164, -1.377, 18.097], [-11.655, -2.299, 18.085], [-14.513, 1.405, 18.088], [-16.299, -3.248, 18.092], [-13.787, -4.165, 18.075], [-16.653, -0.46, 18.063], [-18.428, -5.106, 18.098], [-15.907, -6.03, 18.048], [-18.785, -2.305, 18.021], [-10.954, 3.273, 20.36], [-8.462, 2.343, 20.36], [-5.971, 1.413, 20.36], [-13.09, 1.413, 20.36], [-10.598, 0.482, 20.36], [-8.107, -0.448, 20.36], [-15.226, -0.448, 20.36], [-12.734, -1.378, 20.36], [-10.242, -2.308, 20.36], [-17.362, -2.308, 20.36], [-14.87, -3.238, 20.36], [-12.378, -4.168, 20.36], [-19.497, -4.168, 20.36], [-17.006, -5.098, 20.36], [-14.514, -6.028, 20.36], [-9.056, 0.793, 22.627], [-11.903, 4.513, 22.627], [-9.412, 3.583, 22.627], [-11.192, -1.068, 22.627], [-14.039, 2.653, 22.627], [-11.548, 1.723, 22.627], [-13.327, -2.928, 22.627], [-16.175, 0.793, 22.627], [-13.683, -0.138, 22.627], [-15.463, -4.788, 22.627], [-18.311, -1.068, 22.627], [-15.819, -1.998, 22.627], [-17.599, -6.648, 22.627], [-20.446, -2.928, 22.627], [-17.955, -3.858, 22.627]]}, "run_times": ["search of a film's placings with PET-MAD (156 atoms): 71 s on 16 vCPUs (Intel Xeon).", "r²SCAN+rVV10 relaxation of a slab, 5 runs (60 to 156 atoms): 62 to 389 s each on 16 vCPUs (AMD EPYC, Intel Xeon).", "r²SCAN+rVV10 levels of a slab (156 atoms): 138 s on 16 vCPUs (AMD EPYC)."]}